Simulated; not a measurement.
{"material": "amorphous SiO₂/largely crystalline HfO₂ with an oxide layer of 50% Nb and 50% Sc", "family": "dipole layers between amorphous silica and largely crystalline hafnia", "design": {"dopant": "Sc", "codopant": "Nb", "share": 50}, "added_cations_1e14_per_cm2": {"Nb": 3.63, "Sc": 3.63}, "method": "Learned potentials made this structure. NEP89 quenched the two films, and PET-MAD relaxed them, and then, with every mass set to 25 u, melted the middle of the stack at 5000 K, held it at 3200 K for 4.5 ps, cooled it to 1400 K in 9 ps and then to 100 K, and relaxed it. r²SCAN at 500 eV (PAW, Γ point, dipole correction) then relaxed it for up to 12 steps, towards 0.12 eV/Å. Atoms tagged 0 stayed where the potentials put them, and those tagged 2 moved as one body. The undoped stacks' and crystalline oxides' values were calculated beforehand in the DFT code, with the same PAW files. A threshold shift is the vacuum step of a blank, which is the same stack with a layer of HfO₂, less this stack's.", "check_against_measurements": "This method missed its check: for six elements, differences between mean shifts were 0.32 V off, where 0.25 was allowed and predicting no change gives 0.44. That supports a large change's direction, and not its size. The other quantities are unchecked. No measured shift was compared for Nb. Measured with Sc alone, in other stacks: −0.05 V for a whole film of its oxide, with fixed charge taken out (Adachi et al., ECS Transactions 11(4), 157, 2007).", "limits": "There is no silicon channel, gate metal or fixed charge, and the layer was put at the interface by hand. The potentials have no explicit long-range electrostatics. PET-MAD's energies favour large dipoles more than r²SCAN's do, so it probably exaggerates differences between layers. The slab's free faces can set its gap. The melt's height is fixed by an assumed volume for each oxide, which the added thickness mostly repeats.", "note": "This is one small glass. Its step scatters from glass to glass by 0.6 to 1.2 V, depending on the layer, so only the mean of many is a prediction. A state's shares are as the DFT code divides it among the atoms, and another division would give other shares.", "zero_of_the_shifts": "The blank only adds HfO₂ to HfO₂, which should shift nothing, yet its vacuum step lies 0.26 ± 0.05 V from that of the stack with no layer, for an unknown cause. So the zero of these shifts is unsure by about that much, and those from the blank were mostly more negative than the measured ones. This layer's mean shift is negative from the blank and positive from the stack with no layer, so the calculation doesn't show which way it moves a threshold.", "threshold_shift_of_all_cells_V": {"mean": -0.1, "standard_error": 0.065, "cells": 128, "mean_from_the_stack_with_no_layer": 0.164}, "r2SCAN": {"vacuum_step_hafnia_less_silica_eV": -1.005, "slab_gap_eV": 3.657, "highest_filled_state_shares": {"O": 0.95, "Si": 0.01, "Hf": 0.02, "Sc": 0.01, "Nb": 0.01}, "lowest_empty_state_shares": {"O": 0.32, "Si": 0.01, "Hf": 0.01, "Sc": 0.04, "Nb": 0.62}, "threshold_shift_V": -0.364, "largest_force_left_eV_per_angstrom": 0.032, "dopants": {"Nb": {"effective_coordination_number": 4.55, "oxygen_bond_angstrom": 1.898, "share_of_its_oxygens_on_Si": 0.22, "share_of_its_oxygens_on_Hf": 0.61}, "Sc": {"effective_coordination_number": 4.82, "oxygen_bond_angstrom": 2.072, "share_of_its_oxygens_on_Si": 0.39, "share_of_its_oxygens_on_Hf": 0.72}}, "Si_O_Si_bridges": 40, "oxygens_on_one_Si": 16, "O_O_bonds": 0}, "structure_from_the_learned_potentials": {"cell_angstrom": [10.5, 10.5, 29.0], "elements": "O O Si O O O O Si Si O O Si O O O Si O O Si Si Si O O Si O O O Si O O Si Si O O O O O Si Si O O O Si Si O O Si O O Si O O O O O O O O O Si O Si Si O O O O Si Si O O Si Hf O O O Hf Hf O O O Hf O Hf O Hf Hf O O Hf Hf O O O O Hf O O O O Hf Hf O Hf Hf O O O O O O O O O Hf Hf Hf Hf O O O O O Hf O O Hf O O O O Hf O O O Hf Hf O O O Hf O O O O O O O O O Sc Sc O Nb Sc O O O O O Nb Nb O O Nb Sc O O", "tags": "100010111010110001101101111100110011101101010001000101011110010100001000112212121111212222222122211212122112112211121222122111111112122211221221111111111111111111111111", "positions_angstrom": [[9.577, 2.378, 10.684], [0.514, 7.755, 7.913], [7.578, 5.099, 5.952], [5.448, 2.96, 7.306], [7.749, 8.808, 9.514], [6.96, 9.418, 5.734], [1.129, 2.333, 16.015], [7.466, 6.298, 12.475], [3.554, 0.033, 9.38], [1.35, 4.02, 5.367], [5.922, 6.712, 12.756], [0.034, 3.964, 6.352], [10.018, 10.312, 11.129], [2.988, 2.825, 11.811], [3.249, 5.728, 5.597], [6.077, 6.374, 8.205], [7.47, 6.648, 5.378], [8.456, 6.51, 13.742], [9.18, 0.85, 10.172], [3.808, 7.034, 6.362], [4.427, 3.276, 11.255], [4.939, 4.624, 11.929], [5.039, 7.69, 5.533], [4.459, 5.925, 12.713], [8.232, 7.274, 11.445], [9.431, 6.487, 9.233], [6.66, 6.403, 9.704], [1.665, 6.873, 11.387], [6.71, 7.757, 7.638], [0.316, 5.029, 7.543], [6.693, 10.061, 9.462], [0.402, 9.525, 12.267], [4.504, 6.445, 7.736], [2.979, 3.756, 7.438], [7.944, 4.321, 18.249], [2.987, 0.157, 10.871], [8.823, 4.088, 15.774], [4.164, 3.02, 8.263], [8.116, 7.243, 9.837], [0.367, 7.094, 18.06], [4.05, 3.232, 5.115], [1.538, 6.207, 9.858], [5.555, 2.891, 5.699], [6.641, 1.69, 19.171], [9.461, 0.794, 8.546], [3.743, 1.508, 8.671], [9.966, 0.881, 7.016], [5.071, 9.811, 9.67], [0.534, 10.145, 6.703], [2.902, 4.169, 5.847], [2.411, 9.718, 8.443], [0.474, 6.228, 12.346], [6.595, 4.036, 5.187], [3.185, 6.626, 11.929], [0.008, 2.388, 6.739], [8.152, 8.654, 16.064], [0.237, 3.942, 17.929], [4.005, 5.506, 14.18], [1.349, 8.47, 11.422], [0.559, 6.25, 8.554], [9.084, 4.483, 5.786], [7.759, 10.101, 15.388], [1.488, 8.949, 7.357], [4.507, 3.702, 9.676], [8.576, 0.774, 6.206], [6.12, 1.372, 5.524], [6.996, 5.216, 7.487], [7.029, 0.372, 6.46], [10.034, 6.906, 13.524], [2.605, 8.134, 6.471], [6.599, 0.377, 8.085], [6.583, 7.89, 6.014], [1.562, 2.228, 18.234], [3.217, 6.738, 17.916], [6.451, 5.583, 23.877], [1.532, 0.335, 22.071], [4.091, 3.807, 19.854], [2.643, 9.082, 22.353], [8.098, 5.686, 20.258], [9.309, 3.834, 21.873], [5.371, 5.353, 19.625], [0.224, 4.148, 15.55], [8.34, 7.315, 18.148], [9.422, 3.89, 19.649], [4.008, 2.085, 23.842], [0.666, 0.353, 15.744], [0.056, 0.332, 23.458], [4.062, 0.336, 21.877], [9.257, 2.085, 23.833], [2.646, 2.085, 22.362], [7.893, 5.582, 22.35], [9.256, 5.588, 23.829], [6.452, 9.078, 23.878], [2.761, 2.006, 20.202], [1.2, 2.083, 23.885], [5.307, 0.33, 23.462], [4.059, 3.832, 21.878], [6.074, 5.639, 16.936], [6.074, 0.116, 19.195], [6.778, 3.831, 22.07], [4.073, 7.424, 19.631], [5.306, 7.33, 23.456], [0.045, 6.36, 14.975], [5.307, 3.831, 23.463], [7.894, 2.082, 22.355], [5.97, 7.736, 19.006], [6.471, 2.237, 17.668], [1.529, 3.833, 22.072], [3.536, 1.368, 17.904], [4.615, 3.572, 16.2], [9.306, 7.332, 21.866], [6.779, 0.332, 22.068], [0.32, 9.032, 19.946], [3.151, 9.102, 20.312], [7.23, 9.216, 18.081], [0.054, 3.833, 23.461], [9.682, 7.422, 19.814], [2.643, 5.585, 22.356], [1.198, 5.586, 23.879], [9.31, 0.337, 21.871], [3.974, 9.24, 18.102], [4.057, 7.33, 21.872], [6.451, 2.079, 23.882], [4.02, 0.358, 19.603], [7.968, 2.076, 20.064], [0.137, 5.486, 19.998], [9.797, 0.172, 19.718], [2.865, 5.67, 20.222], [2.874, 10.461, 15.777], [6.485, 10.396, 16.414], [7.567, 0.595, 10.423], [0.054, 7.332, 23.453], [8.23, 9.031, 20.171], [1.526, 7.333, 22.061], [4.009, 9.081, 23.828], [7.893, 9.082, 22.348], [3.906, 5.459, 16.115], [0.949, 8.811, 16.114], [6.777, 7.332, 22.06], [1.2, 9.08, 23.878], [1.569, 5.528, 18.465], [9.258, 9.084, 23.823], [4.007, 5.586, 23.833], [2.854, 3.897, 18.34], [4.443, 1.023, 13.963], [0.081, 2.14, 19.726], [1.145, 0.112, 13.264], [10.108, 8.53, 13.324], [8.126, 2.063, 12.947], [1.914, 5.172, 16.307], [2.883, 1.034, 12.562], [6.984, 3.766, 16.42], [5.509, 2.105, 11.724], [2.921, 8.795, 16.592], [9.871, 7.597, 16.448], [10.453, 3.656, 13.529], [3.883, 7.668, 15.596], [5.346, 2.244, 20.01], [0.745, 0.44, 17.798], [8.614, 0.078, 18.172], [6.216, 1.377, 13.396], [9.121, 3.349, 12.278], [6.457, 2.365, 14.9], [7.841, 4.74, 12.035], [6.913, 5.942, 18.632], [4.757, 1.573, 16.239], [9.204, 0.385, 15.375], [7.087, 10.235, 13.878]]}, "structure_after_r2SCAN": {"cell_angstrom": [10.5, 10.5, 29.0], "elements": "O O Si O O O O Si Si O O Si O O O Si O O Si Si Si O O Si O O O Si O O Si Si O O O O O Si Si O O O Si Si O O Si O O Si O O O O O O O O O Si O Si Si O O O O Si Si O O Si Hf O O O Hf Hf O O O Hf O Hf O Hf Hf O O Hf Hf O O O O Hf O O O O Hf Hf O Hf Hf O O O O O O O O O Hf Hf Hf Hf O O O O O Hf O O Hf O O O O Hf O O O Hf Hf O O O Hf O O O O O O O O O Sc Sc O Nb Sc O O O O O Nb Nb O O Nb Sc O O", "tags": "100010111010110001101101111100110011101101010001000101011110010100001000112212121111212222222122211212122112112211121222122111111112122211221221111111111111111111111111", "positions_angstrom": [[9.549, 2.38, 10.643], [0.514, 7.755, 7.913], [7.578, 5.099, 5.952], [5.448, 2.96, 7.306], [7.734, 8.821, 9.5], [6.96, 9.418, 5.734], [0.929, 2.377, 15.884], [7.405, 6.308, 12.395], [3.54, 0.036, 9.386], [1.35, 4.02, 5.367], [5.863, 6.731, 12.653], [0.034, 3.964, 6.352], [9.97, 10.288, 11.055], [2.888, 2.865, 11.717], [3.249, 5.728, 5.597], [6.077, 6.374, 8.205], [7.47, 6.648, 5.378], [8.368, 6.518, 13.679], [9.142, 0.86, 10.149], [3.808, 7.034, 6.362], [4.343, 3.291, 11.2], [4.896, 4.587, 11.942], [5.039, 7.69, 5.533], [4.413, 5.938, 12.638], [8.23, 7.294, 11.414], [9.426, 6.496, 9.214], [6.659, 6.408, 9.7], [1.631, 6.882, 11.353], [6.71, 7.757, 7.638], [0.316, 5.029, 7.543], [6.672, 10.065, 9.463], [0.334, 9.521, 12.202], [4.504, 6.445, 7.736], [2.979, 3.756, 7.438], [7.702, 4.418, 18.073], [2.946, 0.164, 10.863], [8.624, 4.172, 15.579], [4.164, 3.02, 8.263], [8.113, 7.258, 9.81], [0.092, 7.148, 17.879], [4.05, 3.232, 5.115], [1.531, 6.19, 9.841], [5.555, 2.891, 5.699], [6.391, 1.784, 18.986], [9.461, 0.794, 8.546], [3.743, 1.508, 8.671], [9.966, 0.881, 7.016], [5.052, 9.81, 9.664], [0.534, 10.145, 6.703], [2.902, 4.169, 5.847], [2.411, 9.718, 8.443], [0.424, 6.236, 12.281], [6.595, 4.036, 5.187], [3.16, 6.639, 11.839], [0.008, 2.388, 6.739], [7.895, 8.708, 15.907], [-0.005, 4.028, 17.743], [3.91, 5.553, 14.091], [1.314, 8.476, 11.388], [0.559, 6.25, 8.554], [9.084, 4.483, 5.786], [7.556, 10.157, 15.232], [1.488, 8.949, 7.357], [4.469, 3.767, 9.641], [8.576, 0.774, 6.206], [6.12, 1.372, 5.524], [6.996, 5.216, 7.487], [7.029, 0.372, 6.46], [9.945, 6.915, 13.423], [2.605, 8.134, 6.471], [6.599, 0.377, 8.085], [6.583, 7.89, 6.014], [1.326, 2.304, 18.067], [2.941, 6.866, 17.743], [6.16, 5.687, 23.686], [1.241, 0.439, 21.88], [3.835, 3.903, 19.674], [2.352, 9.186, 22.162], [7.82, 5.789, 20.073], [9.018, 3.938, 21.681], [5.096, 5.447, 19.41], [0.041, 4.2, 15.436], [8.08, 7.403, 17.971], [9.174, 3.973, 19.457], [3.718, 2.189, 23.65], [0.474, 0.402, 15.596], [-0.234, 0.436, 23.267], [3.771, 0.44, 21.686], [8.967, 2.189, 23.641], [2.355, 2.189, 22.171], [7.602, 5.687, 22.158], [8.965, 5.692, 23.637], [6.162, 9.182, 23.686], [2.504, 2.103, 20.01], [0.909, 2.187, 23.694], [5.017, 0.434, 23.271], [3.769, 3.936, 21.687], [5.858, 5.727, 16.746], [5.83, 0.214, 19.02], [6.488, 3.935, 21.879], [3.816, 7.533, 19.454], [5.015, 7.434, 23.264], [-0.067, 6.401, 14.886], [5.016, 3.935, 23.272], [7.604, 2.186, 22.164], [5.718, 7.825, 18.844], [6.261, 2.309, 17.479], [1.238, 3.937, 21.88], [3.305, 1.443, 17.723], [4.421, 3.63, 16.054], [9.016, 7.436, 21.675], [6.488, 0.436, 21.876], [0.048, 9.11, 19.772], [2.876, 9.204, 20.117], [6.98, 9.304, 17.914], [-0.237, 3.937, 23.269], [9.416, 7.507, 19.634], [2.352, 5.689, 22.164], [0.908, 5.69, 23.688], [9.02, 0.441, 21.679], [3.774, 9.327, 17.926], [3.766, 7.434, 21.68], [6.161, 2.183, 23.69], [3.777, 0.453, 19.418], [7.707, 2.172, 19.882], [-0.128, 5.567, 19.826], [9.545, 0.264, 19.536], [2.595, 5.772, 20.033], [2.651, 10.507, 15.592], [6.267, 10.484, 16.232], [7.535, 0.608, 10.413], [-0.237, 7.436, 23.261], [7.962, 9.127, 19.973], [1.235, 7.437, 21.869], [3.718, 9.185, 23.636], [7.602, 9.186, 22.156], [3.721, 5.508, 16.005], [0.727, 8.877, 15.991], [6.486, 7.436, 21.869], [0.91, 9.184, 23.686], [1.32, 5.617, 18.295], [8.967, 9.188, 23.632], [3.716, 5.69, 23.642], [2.608, 3.985, 18.163], [4.316, 1.113, 13.888], [-0.18, 2.236, 19.546], [1.023, 0.131, 13.198], [10.012, 8.535, 13.234], [8.018, 2.096, 12.87], [1.738, 5.208, 16.154], [2.762, 1.091, 12.526], [6.794, 3.854, 16.244], [5.393, 2.075, 11.581], [2.717, 8.845, 16.423], [9.629, 7.669, 16.271], [10.382, 3.66, 13.426], [3.685, 7.737, 15.426], [5.094, 2.351, 19.81], [0.523, 0.507, 17.662], [8.37, 0.166, 17.987], [6.096, 1.424, 13.273], [9.035, 3.367, 12.201], [6.334, 2.429, 14.759], [7.77, 4.767, 11.926], [6.661, 6.042, 18.46], [4.586, 1.639, 16.091], [9.013, 0.411, 15.207], [6.91, 10.255, 13.714]]}, "run_times": ["melt and quench of 2 cells with the learned potential PET-MAD, 64 runs (168 atoms): 2,104 to 5,550 s each on 4 vCPUs (AMD EPYC, Intel Xeon).", "r²SCAN relaxation, 128 runs (168 atoms): 101 to 1,248 s each on 16 vCPUs (AMD EPYC, Intel Xeon).", "HSE06 single point, 4 runs (168 atoms): 422 to 907 s each on 16 vCPUs (AMD EPYC, Intel Xeon)."]}